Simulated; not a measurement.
{"formula": "BaCaFeF7", "space_group": "P2/c", "property": "surface energy and band edges", "of": {"face": "(1 1 1)", "termination": "F, with 3 F at 0.12 Å beneath it as cut"}, "method": {"name": "r²SCAN+U (U = 2.5 eV on Fe) on a slab, with HSE06 for the band edges that are marked so", "program": "dft", "known_error": "Magnets with a gap are untested, and on ten faces of other crystals ionisation energies were on average 0.8 eV too low in r²SCAN and 0.4 eV off in HSE06, and up to 1.7 and 1.1 too low. No slab in those tests had a U."}, "notes": ["The slab was started in the crystal's magnetic order, and no other was tried at the face.", "The band edges are the crystal's own, and leave out the face's states in the gap.", "The moments are sizes, for each element's outermost atoms, however deep those lie. Each is within a sphere whose radius is about 0.4 of its atom's shortest bond, so a change in that bond at the face changes the value by that alone.", "The cut breaks 8.9 Ba–F (2.66 to 3.08 Å), 5.1 Ca–F (2.24 to 2.44 Å) and 1.3 Fe–F (1.94 Å) bonds per nm², for the two new faces together.", "With a U, the d or f electrons at a face may have several states, and no other was sought.", "The slab is bare and stoichiometric. A learned potential (PET-OMat) chose its cut and starting positions, from which r²SCAN+U relaxed it, with its middle held. A reconstruction may have been missed.", "The remaining notes are on the crystal's structure and ground state.", "In our tests on five chlorides and bromides, the gap in r²SCAN with a U was up to 1.5 eV too narrow. We have tested no fluoride, whose gap may be several eV too narrow.", "r²SCAN+U can choose the wrong magnetic order, or give one to a crystal that really has none."], "values": {"surface_energy_J_per_m2": 0.44, "ionisation_energy_eV": 8.31, "electron_affinity_eV": 4.39, "ionisation_energy_hse06_eV": 9.27, "electron_affinity_hse06_eV": 4.0, "gap_at_face_eV": 3.25, "filled_surface_states_above_valence_top_eV": 0.38, "empty_surface_states_below_conduction_bottom_eV": 0.3, "tensile_surface_stress_averaged_over_directions_N_per_m": 0.8, "outer_atoms_move_out_from_slab_middle_A": {"F": -0.17}, "moment_within_spheres_of_topmost_atoms_μB": {"Fe": 3.94}, "their_moment_within_spheres_in_the_crystal_μB": {"Fe": 4.02}}, "structure": {"cell": {"a": 5.428, "b": 5.435, "c": 19.715, "beta": 103.71}, "sites": [["Ba", "4g", 0.1785, 0.2398, 0.4309], ["Ca", "2e", 0, 0.6798, 0.25], ["Ca", "2f", 0.5, 0.2099, 0.25], ["Fe", "4g", 0.3244, 0.2265, 0.6193], ["F", "4g", 0.0035, 0.2846, 0.9439], ["F", "4g", 0.1496, 0.0207, 0.6777], ["F", "4g", 0.24, 0.3795, 0.3102], ["F", "4g", 0.2474, 0.4971, 0.6756], ["F", "4g", 0.3412, 0.0631, 0.0632], ["F", "4g", 0.3696, 0.1218, 0.8146], ["F", "4g", 0.4778, 0.4061, 0.5596]], "relaxed_in": "r²SCAN+U (U = 2.5 eV on Fe)", "starting_structure": "a guess, made by putting other elements into another crystal's structure, and relaxing or resizing it with learned potentials", "slab": {"atoms": 200, "thickness_A": 18.0, "surface_cell": {"a": 7.68, "b": 20.45, "gamma": 91.5}}}, "ground_state": {"method": "r²SCAN+U", "program": "dft", "energy_above_hull_meV_per_atom": 3, "magnetic_order": "antiferromagnetic"}, "run_times": {"this_property": ["The learned potential PET-OMat, first guess at the structure, which DFT may not use (40 atoms): 11 s on 4 vCPUs (AMD EPYC).", "The learned potential PET-OMat, screening and relaxations of candidate slabs, 5 runs: from 13 s (at most 96 atoms) to 17 min (at most 200 atoms, 8 faces) on 16 vCPUs (AMD EPYC), summing to 34 min.", "r²SCAN+U relaxation in a fixed cell, 6 runs (spin-polarised, cell with vacuum): from 36 s (40 atoms, 9 k-points, 5 steps) to 9.8 min (200 atoms, 3 k-points, 7 steps) on 16 vCPUs, summing to 20 min.", "r²SCAN+U single point, 12 runs (spin-polarised): from 25 s (40 atoms, 21 k-points) to 3.5 min (200 atoms, 3 k-points, cell with vacuum) on 16 vCPUs, summing to 16 min.", "r²SCAN+U single point with band energies, 5 runs (spin-polarised): from 15 s (40 atoms, 12 k-points, bands at 1 k-point) to 17 min (200 atoms, 3 k-points, bands at 11 k-points, cell with vacuum) on 16 vCPUs (AMD EPYC), summing to 30 min.", "HSE06 single point with band energies (40 atoms, 12 k-points, bands at 5 k-points, spin-polarised): 57 s on 32 vCPUs (AMD EPYC).", "HSE06 single point, 3 runs (spin-polarised, cell with vacuum): from 1.8 min (40 atoms, 9 k-points) to 7.2 min (120 atoms, 2 k-points) on 16 vCPUs (AMD EPYC), summing to 14 min.", "Together these used 31 vCPU-hours.", "These runs were for 3 cuts of its faces together."]}}